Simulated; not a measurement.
{"formula": "CsAlCl4", "space_group": "Pnma", "property": "electronic permittivity and Born charges", "method": {"name": "HSE06 perturbation theory, with the ions held, on the structure from r²SCAN+rVV10", "program": "dft", "known_error": "In our tests of HSE06 on 19 crystals without moments, the electronic permittivity was typically 2% from the measured one, and at worst 35% too low."}, "notes": ["The indices and the reflectance, at normal incidence, hold well below the gap and above the vibrations, and the polarisability is by Clausius and Mossotti's relation. A single permittivity is a mean over directions, and the single index and the reflectance follow from the mean electronic permittivity. The principal indices are listed lowest first, and the birefringence is their spread.", "Tensors have x along a and y in the plane of a and b, and a Born tensor is that of the atom at its site's listed position, with a row for each direction of the field. An element's sites are numbered in the structure's order.", "The structure's stability wasn't tested in HSE06.", "The remaining notes are on the crystal's structure and ground state.", "The gap of a halide in r²SCAN+rVV10 is typically 25 to 35% too narrow, by our tests."], "structure": {"cell": {"a": 11.567, "b": 6.985, "c": 9.224}, "sites": [["Cs", "4c", 0.1799, 0.25, 0.1698], ["Al", "4c", 0.0736, 0.25, 0.6935], ["Cl", "4c", 0.2226, 0.25, 0.5555], ["Cl", "4c", 0.4148, 0.25, 0.9251], ["Cl", "8d", 0.0832, 0.0032, 0.8316]], "relaxed_in": "r²SCAN+rVV10", "starting_structure": "a measured one from the Crystallography Open Database"}, "values": {"electronic_permittivity": 2.44, "refractive_index": 1.56, "principal_refractive_indices": [1.56, 1.562, 1.566], "birefringence": 0.007, "reflectance_below_the_gap": 0.048, "electronic_polarisability_Å3_per_formula_unit": 14.4, "electronic_permittivity_tensor": [[2.45, 0, 0], [0, 2.44, 0], [0, 0, 2.43]], "born_charges_e": [{"site": "Cs", "mean": 1.34, "tensor": [[1.4, 0, -0.01], [0, 1.29, 0], [0, 0, 1.31]]}, {"site": "Al", "mean": 2.39, "tensor": [[2.39, 0, 0.09], [0, 2.41, 0], [-0.02, 0, 2.37]]}, {"site": "Cl1", "mean": -0.92, "tensor": [[-1.07, 0, 0.34], [0, -0.7, 0], [0.39, 0, -0.99]]}, {"site": "Cl2", "mean": -0.92, "tensor": [[-1.28, 0, 0.43], [0, -0.62, 0], [0.41, 0, -0.86]]}, {"site": "Cl3", "mean": -0.94, "tensor": [[-0.72, 0, -0.02], [0, -1.19, 0.36], [0, 0.34, -0.92]]}]}, "ground_state": {"method": "r²SCAN+rVV10", "program": "dft", "energy_above_hull_meV_per_atom": 0, "magnetic_order": "none"}, "run_times": {"this_property": ["HSE06 single point (24 atoms, 4 k-points): 15 s on 16 vCPUs (AMD EPYC).", "HSE06 DFPT permittivity and Born charges with their ground state (24 atoms, 4 k-points, further k-points of its own for the field's response): 70 s on 32 vCPUs (AMD EPYC).", "Together these used 41 vCPU-minutes."]}}